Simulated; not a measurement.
{"formula": "HfFeRhSn", "space_group": "F-43m", "property": "plasma frequency and Fermi velocity", "method": {"name": "r²SCAN", "program": "The DFT code and BoltzTraP2 26.3.1", "known_error": "In our tests on 28 metals, its plasma frequencies missed the measured ones by 13% in the median and were mostly too high, most of all in the magnets Fe and FeSn, at 1.7 and 2.6 times the measured."}, "notes": ["BoltzTraP2 interpolated the bands from 366 irreducible k-points. The sums over the Fermi surface are at 300 K, without spin–orbit coupling, averaged over magnetic domains. The plasma frequency is Drude's, unscreened. All electrons are taken to have one mean free path λ, which isn't calculated. Correlations that make electrons heavier are left out.", "These are the figures of the magnetic order that is given, and can change much with that order.", "The remaining notes are on the crystal's structure and ground state.", "r²SCAN puts the magnetic metals Cr, Fe and Co too low in energy beside many of their compounds, so one that has been made can seem unstable, most of all where that element is among its competing phases.", "r²SCAN can give a metal moments that are too large, or that the real one lacks, and can choose the wrong order."], "caution": "The crystal's structure or ground state is in some doubt; see the notes after the results.", "structure": {"cell": {"a": 6.376}, "sites": [["Hf", "4a", 0, 0, 0], ["Fe", "4c", 0.25, 0.25, 0.25], ["Rh", "4d", 0.75, 0.75, 0.75], ["Sn", "4b", 0.5, 0.5, 0.5]], "relaxed_in": "r²SCAN", "starting_structure": "a calculated one from the Open Quantum Materials Database"}, "values": {"plasma_frequency_eV": 2.93, "rms_fermi_velocity_1e5_m_per_s": 4.02, "resistivity_times_mean_free_path_1e-16_ohm_m2": 23.8}, "ground_state": {"method": "r²SCAN", "program": "dft", "energy_above_hull_meV_per_atom": 76, "magnetic_order": "antiferromagnetic"}, "notes_on_the_results": {"notes": ["On their own k-mesh, these sums have 0.33 states per eV and atom at the Fermi level.", "The remaining notes are on the crystal's structure and ground state.", "In its magnetic order, a distortion strains the crystal by up to 0.2%, which is averaged out in the structure that is given."]}, "run_times": {"this_property": ["r²SCAN single point with band energies, 5 runs (8 atoms, 640 k-points, spin-polarised): from 18 s (bands at 63 k-points) to 50 s (bands at 320 k-points) on 16 vCPUs (AMD EPYC), summing to 2.9 min.", "BoltzTraP2, band interpolation and Boltzmann transport, 3 runs (8 atoms, 8 bands): from 4 s (63 irreducible k-points) to 6 s (366 irreducible k-points) on 4 vCPUs (AMD EPYC), summing to 15 s.", "Together these used 47 vCPU-minutes."]}}